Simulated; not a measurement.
{"step": "H in the O vacancy → the vacancy + H on a nearby anion, in a cell of charge +1", "site": "a vacancy of O", "place": "4.8 Å into the amorphous HfO₂ from interface 2, the first interface of SiO₂ with HfO₂", "stack": "HfO₂/SiO₂ on Si(110)", "series": ["the step H in the O vacancy → the vacancy + H on a nearby anion, in a cell of charge +1, at the O vacancy of amorphous HfO₂ in a stack of HfO₂/SiO₂ on Si(110), by its depth at interface 2, the first interface of SiO₂ with HfO₂"], "model": "The clean cell has 290 atoms and is 10.9 × 11.5 Å in the plane. It repeats 15 Å of Si, 5 Å of amorphous SiO₂, 10 Å of amorphous HfO₂ and 5 Å of amorphous SiO₂, with no vacuum. The cell is a periodic stack of 15 Å of Si(110), at its own r²SCAN lattice in the plane, and 10 Å of amorphous HfO₂, of about 8.9 g/cm³, with 5 Å of amorphous SiO₂ between them on each side. The channel's two faces have 20 Si–O and 4 Si–H bonds. The film has just enough oxygen to close every shell. The learned potentials NEP89 and PET-MAD melted the film and cooled it over about 160 ps, with restraints that kept the faces' chosen bonds, the layers and a small dipole, and kept it from crystallising. It was chosen from several such quenches for a clean gap and a weak field in the channel, in r²SCAN. r²SCAN made and undid 24 defects in it, to let it settle, and relaxed its atoms and its period. A real interface has many local structures, and this is only one model.", "method": "Plane-wave PAW DFT in our DFT code, with waves that fade out about a cutoff of 510 eV and end at 561, the one k-point (¼, ¼, ¼) and 0.01 eV of Gaussian smearing. A model of springs sketched routes for this step, with its possible partners and the sides from which they meet. A learned potential followed those, and proposed 4 routes. The meta-GGA r²SCAN took a single point at each one's top, and relaxed the ends of the lowest 3, with all atoms free in a fixed lattice. It ran a climbing-image nudged elastic band of five inner images on 1 of them. The screened hybrid HSE06 then relaxed that route's ends and band again. The values in the double range-separated hybrid HISS are single points on HSE06's structures. A charge's periodic images are removed by this study's own solution of Komsa and Pasquarello's model for layered dielectrics. A band edge is the bulk's in the same functional, lined up by the potential in its layer. Every functional's start, top and end were solved with a search for lower electronic states. This is one step at one site of one model, and another mechanism can be lower. The energies have no vibrations, tunnelling or temperature.", "known_errors": "Against 10 measured activation energies of H₂'s reaction with dangling bonds and of the H's loss, with zero-point terms, HSE06 was 0.35 eV off on average (16% of their size). That missed our marks, but beat predicting no change between like cases. The others' mean misses were: HISS 0.36 eV (17%), r²SCAN 0.39 eV (18%). At the Si and Ge of a channel, its barriers counted from H₂ in the gas were on average 0.33 eV too low (21%), and its energies to free an H atom 0.48 eV too high (18%). Some of the measured barriers count from H₂ dissolved in the oxide, which could move that first error by 0.1 eV (6%) either way. Those are all in Si, SiGe, SiC or SiO₂, and no other material's, passivant's or step's energy was checked. In 162 cases drawn at random, a wider search from another seed found a top over 0.1 eV lower in r²SCAN for 11, by up to 1.05 eV (65% of its barrier). In 124 cases, VASP's r²SCAN barrier on the same structures differed by 0.01 eV on average (0.9%).", "notes": ["In r²SCAN another route's end, with the products placed otherwise, lies 0.11 eV under this one's, so the barrier from there is that much higher."], "conventions": "The reaction energy is the end's less the start's. Each is this route's own local minimum, with the reactants or the products side by side, and their lowest form can lie well under it. Atoms keep their numbers in the clean stack, but for added ones and the site's own H, which follow those, and z runs across the layers. Each near atom is given in one periodic image, so a bond may cross the cell's edge. An IAO charge is an atom's charge in our DFT code's intrinsic atomic orbitals. This thin cell's gap is wider than the bulk's, so it can hold a carrier on atoms that it would leave in a thick layer.", "bonds_in_HSE06": {"broken": ["Hf121–H291", "Hf195–H291"], "formed": ["O123–H291"]}, "barrier_eV": {"HSE06": 2.81, "HISS": 3.02, "r²SCAN": 2.86}, "reverse_barrier_eV": {"HSE06": 0.26, "HISS": 0.33, "r²SCAN": 0.16}, "reaction_energy_eV": {"HSE06": 2.54, "HISS": 2.7, "r²SCAN": 2.69}, "agreement_of_the_functionals": {"spread_of_the_barrier": "0.21 eV, or 7% of HSE06's barrier", "all_give_the_reaction_energy_one_sign": true}, "paths": {"HSE06": {"distance_along_it_angstrom": [0.0, 0.48, 0.96, 1.46, 1.98, 2.54, 3.01], "uncorrected_energy_eV": [0.0, 0.09, 0.5, 1.52, 2.8, 2.63, 2.54], "lengths_angstrom": {"Hf121–H291": [2.13, 2.2, 2.52, 2.86, 3.11, 3.58, 3.91], "O123–H291": [2.89, 2.65, 2.29, 1.8, 1.16, 1.0, 1.03], "Hf195–H291": [1.97, 1.95, 1.92, 2.05, 2.4, 2.6, 2.68], "Hf265–H291": [2.84, 2.74, 2.6, 2.46, 2.37, 2.59, 2.77]}}, "r²SCAN": {"distance_along_it_angstrom": [0.0, 0.49, 0.96, 1.54, 2.04, 2.5, 2.96], "uncorrected_energy_eV": [0.0, 0.1, 0.52, 1.81, 2.86, 2.78, 2.69], "lengths_angstrom": {"Hf121–H291": [2.14, 2.21, 2.54, 2.92, 3.18, 3.58, 3.93], "O123–H291": [2.88, 2.63, 2.27, 1.69, 1.11, 1.0, 1.05], "Hf195–H291": [1.97, 1.94, 1.92, 2.1, 2.44, 2.59, 2.68], "Hf265–H291": [2.84, 2.73, 2.6, 2.45, 2.39, 2.59, 2.78]}}}, "hydrogen's_vibrations_in_r²SCAN": {"moving_atoms_with_all_others_held": ["H291"], "harmonic_modes_per_cm": {"start": [686, 923, 1520], "top": ["319i", 1070, 1462], "end": [1062, 1184, 2047]}, "zero_point_energy_to_add_eV": {"barrier": {"H": -0.037, "D": -0.026}, "reverse_barrier": {"H": -0.109, "D": -0.077}, "reaction_energy": {"H": 0.072, "D": 0.051}}}, "rates": {"about": "Estimates as (kT/h) exp(−barrier/kT), with any zero-point term above, and with no entropy or tunnelling. They are for atoms that already lie as at that end, so the supply of a reactant isn't in them. A barrier under 0.15 eV has none, nor has a path with no top between its ends, or an end that is held or that lies over a dip. The isotope ratio is from the harmonic partition functions of the modes above. An error of 0.1 eV is a factor of 18 at 125 °C, and of 6 at 400 °C.", "forward at 125 °C": {"log10_per_second": {"HSE06": -22.2, "HISS": -24.8, "r²SCAN": -22.8}, "spread_in_decades": 2.6, "rate_over_that_with_D_for_every_moving_H": 1.5}, "forward at 400 °C": {"log10_per_second": {"HSE06": -7.6, "HISS": -9.2, "r²SCAN": -8.0}, "spread_in_decades": 1.6, "rate_over_that_with_D_for_every_moving_H": 1.5}, "reverse at 125 °C": {"log10_per_second": {"HSE06": 11.0, "HISS": 10.1}, "spread_in_decades": 0.9, "rate_over_that_with_D_for_every_moving_H": 2.6}, "reverse at 400 °C": {"log10_per_second": {"HSE06": 12.0, "HISS": 11.5}, "spread_in_decades": 0.5, "rate_over_that_with_D_for_every_moving_H": 1.8}}, "electrons_in_HSE06": {"gap of Si, eV": 1.13, "start": {"iao_charges": {"H291": -0.37, "Hf195": 1.51, "Hf121": 1.51, "Hf265": 1.55, "O123": -0.77}, "localised orbitals over the valence edge of Si": [{"eV": 2.66, "spin": "both", "filling": 0.0, "largest_shares": {"Hf195": 0.14, "H291": 0.08, "Hf241": 0.08, "Hf121": 0.04}}]}, "top": {"iao_charges": {"H291": 0.14, "Hf195": 1.24, "Hf121": 1.4, "Hf265": 1.47, "O123": -0.78}, "localised orbitals over the valence edge of Si": [{"eV": -0.06, "spin": "both", "filling": 1.0, "largest_shares": {"H291": 0.29, "Hf195": 0.19, "Hf121": 0.1, "O123": 0.09}}, {"eV": 2.55, "spin": "both", "filling": 0.0, "largest_shares": {"Hf195": 0.14, "Hf121": 0.11, "H291": 0.06, "Hf274": 0.05}}]}, "end": {"iao_charges": {"H291": 0.35, "Hf195": 1.2, "Hf121": 1.32, "Hf265": 1.43, "O123": -0.76}, "localised orbitals over the valence edge of Si": [{"eV": 0.45, "spin": "both", "filling": 1.0, "largest_shares": {"Hf195": 0.29, "Hf121": 0.2, "H291": 0.07, "Hf265": 0.06}}]}}, "ends_in_HSE06": {"start": [{"atom": "H291", "bonds_angstrom": {"Hf195": 1.974, "Hf121": 2.131}, "bond_angles_degrees": [127.5]}, {"atom": "Hf195", "bonds_angstrom": {"O190": 1.967, "H291": 1.974, "O149": 2.046, "O132": 2.097, "O207": 2.172, "O262": 2.305}}, {"atom": "Hf121", "bonds_angstrom": {"O248": 1.999, "O232": 2.012, "O144": 2.051, "O127": 2.073, "H291": 2.131, "O187": 2.141}}, {"atom": "Hf265", "bonds_angstrom": {"O135": 1.992, "O127": 2.014, "O287": 2.039, "O220": 2.101, "O123": 2.119, "O256": 2.554}}, {"atom": "O123", "bonds_angstrom": {"Hf178": 2.039, "Hf234": 2.079, "Hf265": 2.119}, "bond_angles_degrees": [105.4, 111.7, 134.6]}], "end": [{"atom": "H291", "bonds_angstrom": {"O123": 1.031}}, {"atom": "Hf195", "bonds_angstrom": {"O190": 1.978, "O149": 2.106, "O207": 2.171, "O132": 2.199, "O262": 2.26}}, {"atom": "Hf121", "bonds_angstrom": {"O232": 2.011, "O248": 2.069, "O144": 2.073, "O127": 2.076, "O187": 2.168}}, {"atom": "Hf265", "bonds_angstrom": {"O135": 1.998, "O127": 2.04, "O287": 2.049, "O220": 2.104, "O123": 2.295, "O256": 2.319}}, {"atom": "O123", "bonds_angstrom": {"H291": 1.031, "Hf178": 2.145, "Hf234": 2.187, "Hf265": 2.295}, "bond_angles_degrees": [97.1, 100.0, 106.2, 109.1, 109.5, 133.9]}]}, "near_atoms_in_HSE06_angstrom": {"start": {"H291": [0.25, 1.6, -0.07], "O123": [0.47, -1.28, 0.08], "O132": [-1.82, -0.18, -0.91], "Hf265": [2.07, -0.38, -0.98], "Hf178": [0.78, -0.79, 2.03], "Hf195": [-1.71, 1.75, -0.1], "O127": [2.25, 0.46, 0.84], "O287": [0.81, -0.05, -2.55], "O124": [-1.22, -0.56, 2.51], "Hf274": [-0.99, -1.02, -2.67], "O232": [0.59, 1.15, 2.68], "Hf121": [1.59, 2.35, 1.4], "Hf234": [-0.59, -3.06, -0.11], "O267": [0.1, -2.68, -2.06], "O166": [-2.43, -2.37, 0.57], "O290": [-0.29, -2.87, 1.95], "O135": [2.7, -2.26, -0.78], "O207": [-1.76, 2.3, 2.01], "O256": [2.5, 1.86, -2.12], "Hf145": [-3.66, -0.86, 0.09], "O144": [0.25, 3.89, 1.31], "O220": [3.9, -0.34, -2.02], "O270": [0.03, 4.14, -1.53], "O187": [2.73, 3.6, 0.09]}, "top, those over 0.1 Å from the start": {"H291": [0.0, 0.0, 0.0], "O123": [0.37, -1.1, 0.04], "Hf265": [2.13, -0.18, -1.04], "O232": [0.65, 1.13, 2.77], "O290": [-0.18, -2.85, 1.91], "O135": [2.67, -2.08, -0.8], "O220": [3.95, -0.21, -2.03]}, "end, those over 0.1 Å from the start": {"H291": [-0.51, -0.61, -0.23], "O123": [0.33, -1.16, 0.03], "Hf265": [2.09, -0.14, -1.03], "Hf195": [-1.6, 1.83, -0.07], "O127": [2.29, 0.42, 0.92], "O287": [0.83, -0.11, -2.65], "Hf274": [-0.97, -1.08, -2.76], "O290": [-0.16, -2.85, 1.92], "O135": [2.66, -2.04, -0.76], "O220": [3.95, -0.21, -2.02], "O270": [0.02, 4.23, -1.57]}}, "run_times": ["r²SCAN relaxation in our DFT code (290 atoms): 198 s on 16 vCPUs (AMD EPYC).", "r²SCAN single point with a search for lower states in our DFT code, 4 runs (290 atoms): 184 to 558 s each on 32 vCPUs (AMD EPYC, AMD EPYC 9755, Intel Xeon).", "sketches of the reaction's routes from a model of springs: 4 s on 2 vCPUs (AMD EPYC).", "searches for saddles and their ends with a learned potential, and not DFT (290 atoms): 22 s on one shared H100.", "r²SCAN single point in our DFT code, 4 runs (290 atoms): 90 to 336 s each on 16 vCPUs (AMD EPYC, Intel Xeon).", "r²SCAN relaxation of a reaction's end in our DFT code, 6 runs (290 atoms): 210 to 715 s each on 16 vCPUs (AMD EPYC, Intel Xeon).", "r²SCAN elastic band in our DFT code (290 atoms): 922 s on 32 vCPUs (Intel Xeon).", "HSE06 relaxation in our DFT code (290 atoms): 464 s on 32 vCPUs (AMD EPYC).", "HSE06 single point with a search for lower states in our DFT code (290 atoms): 86 s on one H200.", "HSE06 relaxation of a reaction's end in our DFT code, 2 runs (290 atoms): 576 to 608 s each on 32 vCPUs (AMD EPYC).", "HSE06 elastic band in our DFT code (290 atoms): 145 s on one H100.", "HSE06 single point with a search for lower states in our DFT code, 3 runs (290 atoms): 71 to 85 s each on one H100.", "HISS single point with a search for lower states in our DFT code, 3 runs (290 atoms): 92 to 111 s each on one H100.", "HISS single point with a search for lower states in our DFT code (290 atoms): 100 s on one H200.", "r²SCAN displacements of hydrogen in our DFT code, 3 runs (290 atoms): 370 to 588 s each on 16 vCPUs (Intel Xeon, Intel Xeon 6975P-C)."]}